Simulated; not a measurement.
{"formula": "Cs2RbMgF5", "space_group": "Immm", "property": "relaxed structure and formation energy", "method": {"name": "r²SCAN", "program": "dft", "known_error": "On oxides and halides in our tests, it missed measured formation enthalpies by 0.07 eV per atom and volumes by 1% on average. Its competing phases and elements may have used any of our builds. Put on one zero, their energies agreed within 0.13 meV per atom in nine of ten, but about one magnetic run in fifty ended in another state."}, "notes": ["A learned potential took the relaxation's first steps, and DFT finished it. No distortion of lower symmetry was looked for, except any that an order of spins or orbitals brings, so the crystal may be unstable against one.", "The hull is built from a list of measured and predicted phases of these elements, in the same method. Most of those were relaxed by a learned potential and then loosely by DFT, which in a few left the potential's cell as it was.", "A label such as F1 counts that element's sites, in the structure's order.", "The formation energy is relative to bcc Cs, bcc Rb, hcp Mg and F₂ molecules.", "Our list of phases has no other structure of this formula, so none was compared.", "The gap of a halide in r²SCAN is typically 25 to 35% too narrow, by our tests."], "structure": {"cell": {"a": 4.072, "b": 6.352, "c": 13.598}, "sites": [["Cs", "4i", 0, 0, 0.2832], ["Rb", "2b", 0, 0.5, 0.5], ["Mg", "2d", 0.5, 0, 0.5], ["F", "2c", 0.5, 0.5, 0], ["F", "8l", 0, 0.2751, 0.1048]], "relaxed_in": "r²SCAN", "before_relaxation": {"source": "a calculated one from the Alexandria database", "space_group": "Immm", "cell": {"a": 4.148, "b": 6.498, "c": 13.712}, "sites": [["Cs", "4i", 0, 0, 0.2837], ["Rb", "2b", 0, 0.5, 0.5], ["Mg", "2d", 0.5, 0, 0.5], ["F", "2c", 0.5, 0.5, 0], ["F", "8l", 0, 0.2766, 0.1058]]}}, "values": {"formation_energy_eV_per_atom": -3.21, "energy_above_hull_meV_per_atom": 35, "cohesive_energy_eV_per_atom": 4.12, "band_gap_eV": 6.48, "gap_is_direct": true, "least_direct_gap_eV": 6.48, "density_g_per_cm3": 4.44, "volume_Å3_per_atom": 19.54, "magnetic_order": "none", "dimensions_of_bonding": 3, "is_polar": false, "nearest_neighbours_Å": {"Mg–F": 2.02, "Cs–F": 2.92, "Rb–F": 3.04}, "neighbours": {"Cs": "7 F (4 at 2.92, 1 at 2.95 and 2 at 2.99 Å)", "Rb": "10 F (8 at 3.04 and 2 at 3.18 Å)", "Mg": "6 F (4 at 2.02 and 2 at 2.04 Å) [MgF₆ octahedron]", "F1": "2 Mg at 2.04 Å (180° apart), 2 Cs at 2.95 Å and 2 Rb at 3.18 Å", "F2": "1 Mg at 2.02 Å, 3 Cs (2 at 2.92 and 1 at 2.99 Å) and 2 Rb at 3.04 Å"}, "shortest_distances_of_other_pairs_Å": {"Cs–Mg": 3.58, "Rb–Mg": 3.77, "Cs–Cs": 3.88}, "lowest_mixture_of_other_formulas": [{"formula": "Rb2MgF4", "space_group": "I4/mmm", "share_of_atoms": 0.389, "formation_energy_eV_per_atom": -3.368, "structure_is_from": "the Materials Project"}, {"formula": "Cs7Mg4F15", "space_group": "P2_1/c", "share_of_atoms": 0.361, "formation_energy_eV_per_atom": -3.38, "structure_is_by_analogy": true}, {"formula": "CsF", "space_group": "Fm-3m", "share_of_atoms": 0.25, "formation_energy_eV_per_atom": -2.856, "structure_is_from": "the Materials Project"}], "energy_above_that_mixture_meV_per_atom": 35}, "notes_on_the_results": {"notes": ["Through its 6 F, Mg shares corners with 2 Mg (Mg–F–Mg 180°). That count leaves out Cs and Rb.", "No moments survive from a start with parallel spins.", "The band gap is direct, at Γ."]}, "run_times": {"relaxation_and_ground_state": ["The learned potential PET-MAD, first guess at the structure, which DFT may not use (9 atoms): 19 s on 4 vCPUs (AMD EPYC).", "r²SCAN single point, 2 runs (9 atoms): 10 s (48 k-points, spin-polarised) and 16 s (240 k-points) on 4 vCPUs (Intel Xeon).", "r²SCAN relaxation (9 atoms, 48 k-points, 4 steps): 11 s on 4 vCPUs (Intel Xeon).", "r²SCAN single point with band energies, 2 runs (9 atoms, 48 k-points): 9 s (bands at 12 k-points) and 17 s (bands at 78 k-points) on 4 vCPUs (Intel Xeon).", "Together these used 5.5 vCPU-minutes."]}}